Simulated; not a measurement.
{"formula": "V5NiPt4", "space_group": "P4/mmm", "property": "Bader charges", "method": {"name": "r²SCAN, with Bader's analysis of the density", "program": "our DFT code", "known_error": "In our tests on over 100 crystals, our DFT code's and VASP's mean charges of an element differed by 0.01 e in the median, and by about 0.3 e at most, in perchlorates, where our DFT code's match a calculation with all the electrons."}, "notes": ["Sites are numbered by element in the order of the structure's list, and are given only where an element's atoms differ by 0.05 e or more.", "A Bader charge is not an oxidation state: in a salt it's usually smaller, and in an alloy it also counts how the atoms share the space.", "Our own script averages the atoms' charges, and gives any maximum of the density on a bond between two like atoms of a non-metal or metalloid to those atoms.", "Electrons between the atoms, as in an electride, count as an atom's unless the density has a maximum there.", "The values leave out spin–orbit coupling.", "The remaining notes are on the crystal's structure and ground state.", "r²SCAN can give a metal moments that are too large, or that the real one lacks, and can choose the wrong order."], "structure": {"cell": {"a": 2.691, "c": 19.024}, "sites": [["V", "1a", 0, 0, 0], ["V", "2g", 0, 0, 0.2048], ["V", "2g", 0, 0, 0.4097], ["Ni", "1d", 0.5, 0.5, 0.5], ["Pt", "2h", 0.5, 0.5, 0.1023], ["Pt", "2h", 0.5, 0.5, 0.3061]], "relaxed_in": "r²SCAN", "starting_structure": "a calculated one from the Alexandria database"}, "values": {"mean_charges_e": {"V": 1.06, "Ni": -0.89, "Pt": -1.11}, "charges_of_unlike_sites_e": {"V1": 1.11, "V2": 1.12, "V3": 0.99}, "mean_basin_volumes_Å3": {"V": 10.0, "Ni": 14.3, "Pt": 18.4}}, "ground_state": {"method": "r²SCAN", "program": "our DFT code", "energy_above_hull_meV_per_atom": 66, "magnetic_order": "ferrimagnetic"}, "run_times": {"this_property": ["Our DFT code, r²SCAN single point with Bader charges (20 atoms, 324 k-points, spin-polarised): 83 s on 16 vCPUs (AMD EPYC)."]}}